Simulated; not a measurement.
{"formula": "Cs2U3RuO12", "space_group": "R-3m", "property": "Bader charges", "method": {"name": "r²SCAN, with Bader's analysis of the density", "program": "our DFT code", "known_error": "In our tests on over 100 crystals, our DFT code's and VASP's mean charges of an element differed by 0.01 e in the median, and by about 0.3 e at most, in perchlorates, where our DFT code's match a calculation with all the electrons."}, "notes": ["Sites are numbered by element in the order of the structure's list, and are given only where an element's atoms differ by 0.05 e or more.", "A Bader charge is not an oxidation state: in a salt it's usually smaller, and in an alloy it also counts how the atoms share the space.", "Our own script averages the atoms' charges, and gives any maximum of the density on a bond between two like atoms of a non-metal or metalloid to those atoms.", "The values leave out spin–orbit coupling.", "The remaining notes are on the crystal's structure and ground state.", "The magnetic orders were compared without spin–orbit coupling, which is strong on Ru, and can change which is lowest.", "r²SCAN can choose the wrong magnetic order, or give one to a crystal that really has none."], "caution": "The crystal's structure or ground state is in some doubt; see the notes after the results.", "values": {"mean_charges_e": {"Cs": 0.92, "U": 3.01, "Ru": 2.01, "O": -1.07}, "charges_of_unlike_sites_e": {"O1": -1.02, "O2": -1.12}, "mean_basin_volumes_Å3": {"Cs": 40.1, "U": 14.3, "Ru": 10.6, "O": 15.8}}, "structure": {"cell": {"a": 7.885, "c": 18.05}, "sites": [["Cs", "6c", 0, 0, 0.3717], ["U", "9d", 0.5, 0, 0.5], ["Ru", "3a", 0, 0, 0], ["O", "18h", 0.1191, 0.8809, 0.9385], ["O", "18h", 0.1272, 0.8728, 0.1944]], "relaxed_in": "r²SCAN", "starting_structure": "a calculated one from the Alexandria database"}, "ground_state": {"method": "r²SCAN", "program": "our DFT code", "energy_above_hull_meV_per_atom": 16, "magnetic_order": "antiferromagnetic"}, "notes_on_the_results": {"notes": ["The remaining notes are on the crystal's structure and ground state.", "In its magnetic order, a distortion strains the crystal by up to 0.3% and shifts atoms by up to 0.08 Å, which is averaged out in the structure that is given.", "The ground state's band edges weren't searched for again with spin–orbit coupling, so its gap with that may be too wide.", "Without a U, the gap in r²SCAN of a compound with moments on an open d shell can be several times too narrow."]}, "run_times": {"this_property": ["Our DFT code, r²SCAN single point with Bader charges (36 atoms, 64 k-points, spin-polarised): 1.8 min on 16 vCPUs (Intel Xeon)."]}}